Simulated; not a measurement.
{"formula": "LuVO3", "space_group": "Pnma", "property": "Bader charges", "method": {"name": "r²SCAN+U (U = 1 eV on V), with Bader's analysis of the density", "program": "our DFT code", "known_error": "In our tests on over 100 crystals, our DFT code's and VASP's mean charges of an element differed by 0.01 e in the median, and by about 0.3 e at most, in perchlorates, where our DFT code's match a calculation with all the electrons."}, "notes": ["A Bader charge is not an oxidation state: in a salt it's usually smaller, and in an alloy it also counts how the atoms share the space.", "Our own script averages the atoms' charges, and gives any maximum of the density on a bond between two like atoms of a non-metal or metalloid to those atoms.", "The remaining notes are on the crystal's structure and ground state.", "In our tests on oxides, the gap in r²SCAN with a U missed measured ones by 0.5 eV on average, and was about as often too wide as too narrow.", "r²SCAN+U can choose the wrong magnetic order, or give one to a crystal that really has none."], "values": {"mean_charges_e": {"Lu": 2.2, "V": 1.92, "O": -1.37}, "mean_basin_volumes_Å3": {"Lu": 11.5, "V": 7.7, "O": 11.8}}, "structure": {"cell": {"a": 5.634, "b": 7.479, "c": 5.195}, "sites": [["Lu", "4c", 0.0737, 0.25, 0.4784], ["V", "4a", 0, 0, 0], ["O", "4c", 0.4494, 0.25, 0.6252], ["O", "8d", 0.1863, 0.5617, 0.6912]], "relaxed_in": "r²SCAN+U (U = 1 eV on V)", "starting_structure": "a calculated one from the Materials Project"}, "ground_state": {"method": "r²SCAN+U", "program": "our DFT code", "energy_above_hull_meV_per_atom": 0, "magnetic_order": "ferromagnetic"}, "run_times": {"this_property": ["Our DFT code, r²SCAN+U single point with Bader charges (20 atoms, 192 k-points, spin-polarised): 33 s on 16 vCPUs (AMD EPYC)."]}}